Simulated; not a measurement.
{"formula": "Tb(OH)2Br", "space_group": "P2_1/m", "property": "relaxed structure and formation energy", "method": {"name": "r²SCAN+rVV10", "program": "our DFT code", "known_error": "On layered crystals in our tests, it missed measured formation enthalpies by 0.08 eV per atom and volumes by 1.9% on average. Its competing phases and elements may have used any of our builds. Put on one zero, their energies agreed within 0.13 meV per atom in nine of ten, but about one magnetic run in fifty ended in another state."}, "notes": ["A learned potential took the relaxation's first steps, and DFT finished it. No distortion of lower symmetry was looked for, except any that an order of spins or orbitals brings, so the crystal may be unstable against one.", "The hull is built from a list of measured and predicted phases of these elements, in the same method. Most of those were relaxed by a learned potential and then loosely by DFT, which in a few left the potential's cell as it was.", "The formation energy leaves out zero-point energy, which matters with so much hydrogen.", "A label such as O1 counts that element's sites, in the structure's order.", "Our list of phases has no other structure of this formula, so none was compared.", "Tb is calculated as trivalent, with its 4f electrons held in the core, so their moment and levels are left out. Its PAW file is pslibrary's, regenerated with an added f projector that was set by agreement with VASP.", "Holding 4f in the core leaves false steps in formation energy from one lanthanide to the next. In our tests against measurement, and relative to La₂O₃, the sesquioxides in plain r²SCAN are bound too weakly by 0.4 eV for each Pr, 0.25 for Nd and 0.1 for Sm, and too strongly by up to 0.1 for Tb to Er and 0.2 for Tm. Gd's and Lu's, with 4f in the valence, are 0.15 and 0.2 too weak on that scale. The steps are smaller in alloys. The energy above the hull mostly cancels these steps. A frozen 4f shell overstates the lanthanides' contraction. In our r²SCAN tests against measured cells, insulators' volumes were typically 2% too large with Pr or Nd and 1 to 2% too small with Dy to Tm, against 0.5% too large with Y, La or Lu. Tb's filled 4f level can really lie above the anions' bands, and narrow the gap greatly. Tb₂O₃'s measured optical gap is 3.8 eV (quoted by Gillen et al., arXiv:1208.0503), while in our test HSE06 gave 5.1 with Tb's 4f shell frozen.", "The gap in r²SCAN+rVV10 is usually too narrow, unless a real 4f level lies inside it."], "structure": {"cell": {"a": 6.164, "b": 3.716, "c": 6.895, "beta": 108.81}, "sites": [["Tb", "2e", 0.207, 0.25, 0.3877], ["O", "2e", 0.0554, 0.25, 0.6561], ["O", "2e", 0.6044, 0.25, 0.4195], ["H", "2e", 0.1617, 0.25, 0.7947], ["H", "2e", 0.6186, 0.25, 0.2837], ["Br", "2e", 0.7289, 0.25, 0.9338]], "relaxed_in": "r²SCAN+rVV10", "before_relaxation": {"source": "a calculated one, made by putting other elements into a structure from the Materials Project or the Crystallography Open Database and relaxing it with the learned potential PET-OMat", "space_group": "P2_1/m", "cell": {"a": 6.356, "b": 3.681, "c": 6.985, "beta": 104.7}, "sites": [["Tb", "2e", 0.22, 0.25, 0.3966], ["O", "2e", 0.0403, 0.25, 0.6522], ["O", "2e", 0.6051, 0.25, 0.4136], ["H", "2e", 0.1266, 0.25, 0.7903], ["H", "2e", 0.6234, 0.25, 0.2783], ["Br", "2e", 0.7277, 0.25, 0.9313]]}}, "values": {"formation_energy_eV_per_atom": -2.246, "energy_above_hull_meV_per_atom": 0, "band_gap_eV": 4.4, "gap_is_direct": true, "least_direct_gap_eV": 4.4, "density_g_per_cm3": 6.06, "volume_Å3_per_atom": 12.46, "magnetic_order_without_4f_moments": "none", "dimensions_of_bonding": 3, "is_polar": false, "nearest_neighbours_Å": {"O–H": 0.97, "Tb–O": 2.33, "H–Br": 2.57}, "neighbours": {"Tb": "6 O at 2.33 to 2.42 Å and 3 Br (2 at 3.01 and 1 at 3.54 Å) [1 more Br at 4.09 Å]", "O1": "1 H at 0.97 Å and 3 Tb (1 at 2.33 and 2 at 2.42 Å)", "O2": "1 H at 0.97 Å and 3 Tb (2 at 2.36 and 1 at 2.39 Å)", "H1": "1 O at 0.97 Å, facing 2 Br at 2.57 Å (O–H···Br 131°)", "H2": "1 O at 0.97 Å, facing 1 Br at 2.71 Å (O–H···Br 171°)", "Br": "2 H at 2.57 Å (bonded to other atoms) and 3 Tb (2 at 3.01 and 1 at 3.54 Å, the nearest two 76° apart)"}, "shortest_distances_of_other_pairs_Å": {"Tb–Tb": 3.72}, "lowest_mixture_of_other_formulas": [{"formula": "TbOBr", "space_group": "P4/nmm", "share_of_atoms": 0.417, "formation_energy_eV_per_atom": -3.299, "structure_is_by_analogy": true}, {"formula": "(H3O)Br·3H2O", "space_group": "P2_1", "share_of_atoms": 0.389, "formation_energy_eV_per_atom": -0.999, "structure_is_from": "the Materials Project"}, {"formula": "Tb(OH)3", "space_group": "P6_3/m", "share_of_atoms": 0.194, "formation_energy_eV_per_atom": -2.169, "structure_is_from": "the Materials Project"}], "energy_above_that_mixture_meV_per_atom": -61}, "notes_on_the_results": {"notes": ["Through its 6 O and 3 Br, Tb shares faces with 2 Tb, and edges with 6 Tb.", "The crystal's strongest bonds, judged by their lengths, formed layers before its relaxation, and now form a three-dimensional network. A bond that joins them, Tb–Br, has shortened from 3.90 to 3.54 Å.", "The formation energy is relative to hcp Tb (taken without spin, though weak 5d moments would lower that metal by about 20 meV per atom in r²SCAN with 4f frozen), O₂ molecules, H₂ molecules and solid Br₂.", "The relaxed crystal is itself among the listed phases, one from OQMD.", "No moments survive from a start with parallel spins.", "The band gap is direct, at Γ."]}, "run_times": {"relaxation_and_ground_state": ["The learned potential PET-OMat, first guess at the structure, which DFT may not use (12 atoms): 10 s on 4 vCPUs (AMD EPYC).", "Our DFT code, r²SCAN+rVV10 single point (12 atoms, 60 k-points, spin-polarised): 14 s on 4 vCPUs (Intel Xeon).", "Our DFT code, r²SCAN+rVV10 single point (12 atoms, 240 k-points): 8 s on 16 vCPUs (Intel Xeon).", "Our DFT code, r²SCAN+rVV10 relaxation, 2 runs (12 atoms, 60 k-points): 6 s (2 steps) and 13 s (10 steps) on 16 vCPUs (Intel Xeon).", "Our DFT code, r²SCAN+rVV10 single point with band energies (12 atoms, 60 k-points, bands at 136 k-points): 12 s on 16 vCPUs (Intel Xeon).", "Our DFT code, r²SCAN+rVV10 single point with band energies (12 atoms, 60 k-points, bands at 11 k-points): 8 s on 4 vCPUs (Intel Xeon).", "Together these used 13 vCPU-minutes."]}}